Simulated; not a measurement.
{"formula": "Y3In3TiS8", "space_group": "R-3m", "property": "Seebeck coefficient against doping and temperature", "of": {"carriers": "electrons"}, "method": {"name": "Boltzmann equation at a constant relaxation time, on r²SCAN's bands with spin–orbit coupling and without rVV10", "program": "The DFT code and BoltzTraP2 26.3.1", "known_error": "In our tests on six undoped semimetals at 300 K, it had the wrong sign in four, and missed the measured coefficients by 9 to 177 μV/K. In later tests with the DFT code on ScAs and WSi₂, whose bands overlap by over 1 eV, it had the right signs, and missed their small coefficients by up to 7 μV/K. In our tests on 18 doped crystals with gaps under 1 eV in r²SCAN, it missed 76 measured coefficients by 24 μV/K in the median, and nine in ten by under 100."}, "notes": ["BoltzTraP2 interpolated the bands from 107 k-points that symmetry leaves distinct, and misses further points near the edges by about 3 meV.", "The undoped values hang on the gap, and the coefficient above all on the assumption that electrons and holes have the same relaxation time.", "Each mass is that of one parabolic band with as many electrons and the same conductivity or Seebeck coefficient. Those are of the electrons alone, and count the undoped crystal's own among them.", "The values without an axis are for grains of all orientations side by side.", "While one sign of carrier conducts, the coefficient depends on how the relaxation time changes with energy, and not on its length. The second set of values has scattering in proportion to the density of states, which in doped crystals missed measurements by more, nearly always falling short, and sometimes had the wrong sign.", "Doping only moves the Fermi level in the static crystal's bands, which is crude at 10²¹ per cm³. Phonon drag and polarons are left out, and whether the crystal can be so doped or so heated isn't calculated."], "caution": "Some of these results are doubtful; see the notes after them.", "values": {"net_doping_per_cm3": [1e+18, 1e+19, 1e+20, 1e+21], "seebeck_coefficient_microvolt_per_K": {"300 K": [58, 0, -117, -66], "600 K": [63, 48, -96, -104], "900 K": [71, 65, -9, -123]}, "seebeck_coefficient_with_scattering_by_density_of_states_microvolt_per_K": {"300 K": [112, 111, -9, -8], "600 K": [108, 112, 110, 0], "900 K": [99, 101, 118, 57]}, "seebeck_coefficient_by_axis_microvolt_per_K": {"a": {"300 K": [-47, -110, -125, -48], "600 K": [-24, -47, -153, -85], "900 K": [6, -4, -89, -111]}, "c": {"300 K": [149, 146, -56, -125], "600 K": [136, 136, 44, -159], "900 K": [123, 122, 89, -152]}}, "conductivity_over_relaxation_time_1e18_per_ohm_m_s": {"300 K": [1.2, 1.1, 2.9, 18], "600 K": [3.3, 3.1, 3.3, 16], "900 K": [6.1, 5.9, 5.3, 14]}, "conductivity_over_relaxation_time_by_axis_1e18_per_ohm_m_s": {"a": {"300 K": [0.85, 0.97, 3.8, 20], "600 K": [2.3, 2.3, 3.6, 18], "900 K": [4.0, 4.0, 4.4, 15]}, "c": {"300 K": [2.0, 1.5, 1.0, 13], "600 K": [5.4, 4.9, 2.9, 13], "900 K": [10, 9.7, 7.1, 12]}}, "undoped_seebeck_coefficient_microvolt_per_K": {"300 K": 63, "600 K": 65, "900 K": 71}, "undoped_seebeck_coefficient_with_scattering_by_density_of_states_microvolt_per_K": {"300 K": 111, "600 K": 107, "900 K": 99}, "undoped_seebeck_coefficient_by_axis_microvolt_per_K": {"a": {"300 K": -39, "600 K": -21, "900 K": 7}, "c": {"300 K": 148, "600 K": 136, "900 K": 123}}, "undoped_conductivity_over_relaxation_time_1e18_per_ohm_m_s": {"300 K": 1.3, "600 K": 3.3, "900 K": 6.1}, "undoped_conductivity_over_relaxation_time_by_axis_1e18_per_ohm_m_s": {"a": {"300 K": 0.85, "600 K": 2.3, "900 K": 4.1}, "c": {"300 K": 2.1, "600 K": 5.4, "900 K": 10}}, "undoped_carriers_of_each_sign_per_cm3": {"300 K": 8.7e+18, "600 K": 3e+19, "900 K": 6.4e+19}, "fermi_level_above_the_conduction_band_bottom_eV": {"300 K": [-0.02, -0.01, 0.06, 0.22], "600 K": [-0.06, -0.05, 0.02, 0.2], "900 K": [-0.1, -0.09, -0.03, 0.16]}, "conductivity_mass_in_electron_masses": {"300 K": [0.81, 0.83, 1.0, 1.6], "600 K": [1.2, 1.2, 1.3, 1.8], "900 K": [1.6, 1.6, 1.6, 2.1]}, "seebeck_mass_in_electron_masses": {"300 K": [0.89, 0.91, 1.1, 2.3], "600 K": [1.3, 1.3, 1.4, 1.9], "900 K": [1.5, 1.5, 1.6, 1.8]}, "highest_power_factor_over_relaxation_time_1e10_W_per_m_K2_s": {"300 K": 7.7, "600 K": 18, "900 K": 21}, "doping_at_that_power_factor_per_cm3": {"300 K": 1e+21, "600 K": 9e+20, "900 K": 1e+21}, "seebeck_coefficient_at_that_power_factor_microvolt_per_K": {"300 K": -66, "600 K": -109, "900 K": -123}, "with_a_coefficient_of_at_least_100_microvolt_per_K": {"highest_power_factor_over_relaxation_time_1e10_W_per_m_K2_s": {"300 K": 4.3}, "doping_at_that_power_factor_per_cm3": {"300 K": 2e+20}, "seebeck_coefficient_at_that_power_factor_microvolt_per_K": {"300 K": -101}}, "gap_of_these_bands_eV": 0.01}, "structure": {"cell": {"a": 7.699, "c": 22.014}, "sites": [["Y", "9d", 0.5, 0, 0.5], ["In", "9e", 0.5, 0, 0], ["Ti", "3b", 0, 0, 0.5], ["S", "6c", 0, 0, 0.2359], ["S", "18h", 0.1523, 0.8477, 0.5656]], "relaxed_in": "r²SCAN+rVV10", "starting_structure": "a calculated one from the Alexandria database"}, "ground_state": {"method": "r²SCAN+rVV10", "program": "dft", "energy_above_hull_meV_per_atom": 99, "magnetic_order": "none"}, "notes_on_the_results": {"notes": ["The undoped crystal's own electrons and holes change the coefficient by 10 μV/K or more up to 10²⁰ per cm³ at 300 K, up to 10²⁰ at 600 K and up to 10²¹ at 900 K, and the second set's often at heavier doping and lower temperature too. Those values, of which some even have their sign reversed, hang on the gap, and on giving electrons and holes the same relaxation time. r²SCAN usually makes a gap too narrow. HSE06 gives these bands a gap of 0.30 eV.", "The bands have a gap of 0.01 eV, against a gap or overlap of under 0.05 eV without spin–orbit coupling. A narrow gap or an overlap can change much with the method, and these results with it.", "Within 0.3 eV of their bottom, the conduction bands have minima at a point near k = (0, 0.07, 1.48) (one valley) and at the zone-boundary point k = (0, 0, 1.5) (one valley, shared by 2 bands, 0.23 eV higher). Here k is in the reciprocal axes of the conventional cell. Valleys with a barrier of under 15 meV between them count as one.", "If the real crystal has a gap, even HSE06 may leave it too narrow or closed, since the structure was relaxed without one, which can move the bonds that set it.", "The highest power factor is sought among the dopings of 10¹⁷ to 10²¹ per cm³ that give the coefficient the carriers' own sign, and leave the Fermi level within 0.5 eV of the gap. At 300 and 900 K it is still rising at one of those limits. At 300 K its coefficient is under 100 μV/K in size, so the carriers' own conduction of heat would leave a poor thermoelectric.", "The remaining notes are on the crystal's structure and ground state.", "The ground state's bands, in r²SCAN+rVV10, touch or overlap only slightly, and that functional can close a real gap."]}, "run_times": {"this_property": ["r²SCAN single point, 2 runs (15 atoms): 6 s (25 k-points) and 11 s (100 k-points) on 4 vCPUs (AMD EPYC).", "r²SCAN single point (15 atoms, 245 k-points): 7 s on 16 vCPUs (AMD EPYC).", "r²SCAN single point with band energies, 2 runs (15 atoms, 4×4×4 k-mesh): 7 s (bands at 62 k-points) and 17 s (bands at 250 k-points) on 16 vCPUs (AMD EPYC).", "r²SCAN single point with band energies, 2 runs (15 atoms, 4×4×4 k-mesh): 14 s (bands at 12 k-points) and 18 s (bands at 22 k-points) on 4 vCPUs (AMD EPYC).", "r²SCAN+SOC single point with band energies, 4 runs (15 atoms, 4×4×4 k-mesh): from 22 s (bands at 17 k-points) to 58 s (bands at 41 k-points) on 16 vCPUs (Intel Xeon), summing to 2.5 min.", "BoltzTraP2, band interpolation and Boltzmann transport (15 atoms, 6 bands, 107 irreducible k-points): 4 s on 4 vCPUs (Intel Xeon).", "BoltzTraP2, band interpolation and search for valleys (15 atoms, 6 bands, 107 irreducible k-points): 3 s on 4 vCPUs (Intel Xeon).", "Together these used 52 vCPU-minutes."]}}